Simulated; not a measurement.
{"formula": "Sr3ZnO", "space_group": "Pm-3m", "property": "magnetic moments under pressure", "method": {"name": "r²SCAN+rVV10, from cells of slightly less and more volume with the shape and atoms relaxed, at 0 K", "program": "dft", "known_error": "In our tests of r²SCAN on three strongly magnetic metals, the net moment's fall with pressure was within 12% of the measured one in two of them, but three times too small in YFe₂, and in 29 crystals whose d ln m/d ln V was 1 or more, another meta-GGA found no magnetic order in half, and typically differed by a factor of two in the rest."}, "caution": "The crystal's structure or ground state is in some doubt; see the notes after the results.", "structure": {"cell": {"a": 5.134}, "sites": [["Sr", "3c", 0, 0.5, 0.5], ["Zn", "1a", 0, 0, 0], ["O", "1b", 0.5, 0.5, 0.5]], "relaxed_in": "r²SCAN+rVV10", "starting_structure": "a calculated one from the Alexandria database"}, "values": {"log_moment_slope_with_log_volume": null, "hydrostatic_bulk_modulus_GPa": null}, "ground_state": {"method": "r²SCAN+rVV10", "program": "dft", "energy_above_hull_meV_per_atom": 70, "magnetic_order": "antiferromagnetic"}, "notes_on_the_results": {"notes": ["Under pressure the cell's shape doesn't follow smoothly, so the numbers that follow may be far off, and don't count as results. With 2% less and more volume (steps of 0.02 in ln V), and the shape and atoms relaxed, in the same magnetic order, the pressure changes by +0.68 and −0.79 GPa, which is a bulk modulus of 36.8 GPa. The integral of the spin density's size, which is 0.11 μB per atom, changes by +62.79% when squeezed and by −34.99% when stretched. Those make no single slope, as where the spin state changes. The squeezed side alone gives a d ln m/d ln V of −31.40 and the stretched side −17.49, and neither counts as a result.", "The remaining notes are on the crystal's structure and ground state.", "Only some starts reach its moments, and DFT often gives such a metal moments that the real one lacks, so this one's may not be real."]}, "run_times": {"this_property": ["r²SCAN+rVV10 relaxation in a fixed cell, 7 runs (10 atoms, 384 k-points, spin-polarised, 1 step): 15 to 19 s each on 16 vCPUs (AMD EPYC), summing to 2.0 min."]}}